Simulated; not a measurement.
{"what": "The passage of one Pt atom through graphene with a single C vacancy whose 3 rim atoms are replaced by N.", "series": ["Metals through graphene with a single C vacancy whose 3 rim atoms are replaced by N (the metal changes)", "Pt through openings in graphene (the opening changes)"], "method": "Plane-wave PAW DFT in our DFT code, with a smooth cutoff about 570 eV, Gaussian smearing of 0.05 eV, a dipole correction and a search for lower electronic states at each minimum and top. Structures, and every value that names no other method, are from r²SCAN+rVV10 on a shifted 2×2 k-mesh, at its own lattice constant. The values of HSE06+rVV10, rev-vdW-DF2, RPBE are single points at those structures, and not their own minima or saddles. HSE06's rVV10 has our DFT code's own fitted damping. RPBE has no dispersion. Each value under energies includes the change that r²SCAN+rVV10 gave on a shifted 4×4 k-mesh. The periodic cell is neutral, with one guest, and the sheet free-standing, with no substrate, metal film or field. Energies are static, with no zero-point or thermal terms, and with collinear spin and no spin–orbit coupling.", "search": "The learned potential PET-MAD-S 1.6 proposed the structures: it dropped the atom on up to ten spots of each face (or of one, where they're alike) and put it at 16 random places in the sheet, all within 2.3 Å of the defect's middle, and relaxed 11 ways through, of which 1 had its minima relaxed in DFT. The minima and tops given here were then relaxed in r²SCAN+rVV10, with every atom free and the cell fixed, the tops by a climbing elastic band. The atom was also dropped into the widest channel in r²SCAN+rVV10 itself. The path is the lowest over all those hops, which may be joined through copies by symmetry. Hops that looked far lower than the highest weren't climbed. No path was tried on which the atom stays behind in place of one of the sheet's, so a lower route may exist.", "lab_check": "The barriers are unchecked, as we found no measured one for a metal's passage through a known opening. Against related measurements, mostly on supported sheets or bulk crystals, r²SCAN+rVV10 missed two of our marks. Taking a top under the free atom's energy plus 0.3 eV as passable, it gave 4 of 5 reported outcomes (3 of them inferred with DFT's help), but not the only one that was blocked, Au at bilayer silica. For K on graphene it gave a binding 46% (0.46 eV) stronger, and a height just over 7% lower, than those on graphite, against marks of 25% and 7%. It met our marks on 6 bond lengths in graphene's holes (1.2% off on average; 4 are EXAFS fits of N-doped carbon powders) and on adatoms' sites and magnetism (5 of 6 right, but not Co's site).", "known_errors": "The search can miss a lower path or minimum. A second one, with other random starts and twice the effort, moved 5 of 58 random cases' barriers by over 0.1 eV: one down by 0.4 eV (53%), and four up by 8 to 14%. Another learned potential led DFT to a barrier over 0.1 eV lower in 2 of 27 (by 4 to 5%), and to such a deeper minimum in 1 of 28 (by 7% of its binding). Cells about twice as large moved 10 barriers by 0.05 eV on average (1.5% of their mean, but 45% of the smallest), and their binding energies by up to 7%, though the cases that depend most on the k-mesh weren't among them. In 4 cases VASP, on the same structures, differed by up to 0.02 eV in the barrier (at most 8%) and up to 0.13 eV in the binding energy (29% of that one).", "definitions": "A minimum counts if the guest has pulled none of the sheet's atoms from its place and lies within 3.1 Å of the defect's axis, or else only where no other was found. A landing is the lowest such one that an atom dropped from that side relaxed into, which can lie within the sheet, or at which the proposed paths stopped at over 0.5 Å from the middle on that side, if the way from there has the same top. A barrier is the path's top over that landing, so it leaves out the energy to get away again afterwards. The binding energy is the free atom's and the empty sheet's, less that of the deepest minimum that counts, which needn't lie on the path. A height is over the sheet's middle plane, as that lies about the atom. The solid metal is fcc Pt.", "empty_sheet": {"cell": "N3C68", "unstrained_lattice_constant_A": 2.455, "faces_are_alike": true, "widest_straight_channel_radius_to_the_nuclei_A": 1.5, "buckling_A": 0.37, "cell_moment_muB": {"r²SCAN+rVV10": 1.0, "HSE06+rVV10": 1.0, "rev-vdW-DF2": 0.69, "RPBE": 0.87}, "work_function_of_the_upper_face_eV": 4.62, "about": "This is the lowest form that was found from starts near the plain cut. One whose atoms have hopped to other sites could be lower.", "largest_move_as_the_opening_relaxed_A": 0.21}, "free_atom_moment_muB": {"r²SCAN+rVV10": 2.0, "HSE06+rVV10": 2.0, "rev-vdW-DF2": 2.0, "RPBE": 2.0}, "outcome": "In r²SCAN+rVV10 the cell's moment is 3 μB at the upper landing and 1 at the top, so the barrier assumes that the spin changes freely on the way.", "energies": {"barrier_from_above_eV": {"r²SCAN+rVV10": 2.38, "HSE06+rVV10": 2.29, "rev-vdW-DF2": 2.14, "RPBE": 2.34}, "binding_energy_eV": {"r²SCAN+rVV10": 3.34, "HSE06+rVV10": 2.98, "rev-vdW-DF2": 3.17, "RPBE": 2.19}, "top_over_the_free_atom_eV": {"r²SCAN+rVV10": -0.95, "HSE06+rVV10": -0.7, "rev-vdW-DF2": -1.02, "RPBE": 0.15}, "deepest_minimum_over_the_solid_metal_eV": {"r²SCAN+rVV10": 2.77}, "top_over_the_solid_metal_eV": {"r²SCAN+rVV10": 5.16}, "deepest_minimum_over_an_adatom_on_the_perfect_sheet_eV": {"r²SCAN+rVV10": -1.59, "HSE06+rVV10": -1.39, "rev-vdW-DF2": -1.31, "RPBE": -1.1}, "top_over_an_adatom_on_the_perfect_sheet_eV": {"r²SCAN+rVV10": 0.8, "HSE06+rVV10": 0.9, "rev-vdW-DF2": 0.83, "RPBE": 1.24}}, "agreement": {"barrier_from_above": "The 4 functionals span 0.24 eV (10% of r²SCAN+rVV10's value), and agree on the sign.", "binding_energy": "The 4 functionals span 1.15 eV (34% of r²SCAN+rVV10's value), and agree on the sign.", "top_over_the_free_atom": "The 4 functionals span 1.17 eV (123% of r²SCAN+rVV10's value), and differ in sign."}, "rates": {"about": "log₁₀ of the passages a second of an atom at the upper landing, by Arrhenius's law with an assumed, and not calculated, attempt frequency of 10¹³ per second. It leaves out getting away on the far side, and the atom's leaving by easier ways.", "at_100_C": {"r²SCAN+rVV10": -19.1, "HSE06+rVV10": -17.9, "rev-vdW-DF2": -15.9, "RPBE": -18.6, "spread_in_decades": 3.2}, "at_400_C": {"r²SCAN+rVV10": -4.8, "HSE06+rVV10": -4.1, "rev-vdW-DF2": -3.0, "RPBE": -4.5, "spread_in_decades": 1.8}}, "landing_from_above": {"height_A": 1.61, "nearest_neighbours_A": {"N": [2.13, 2.13, 2.13]}, "guest_hirshfeld_moment_muB": 2.11, "guest_bader_charge_e": 0.28, "largest_move_of_a_sheet_atom_A": 0.49, "cell_moment_muB": {"r²SCAN+rVV10": 3.0, "HSE06+rVV10": 1.0, "rev-vdW-DF2": 1.0, "RPBE": 1.0}, "about_the_moments": "On so coarse a k-mesh a hybrid can give a sheet with little or no gap a false moment.", "work_function_of_the_upper_face_eV": 4.37}, "top_of_the_path": {"height_A": -0.02, "nearest_neighbours_A": {"N": [1.88, 1.88, 1.88], "C": [2.28, 2.3]}, "guest_hirshfeld_moment_muB": 0.08, "guest_bader_charge_e": 0.76, "largest_move_of_a_sheet_atom_A": 1.0, "cell_moment_muB": {"r²SCAN+rVV10": 0.0, "HSE06+rVV10": 1.0, "rev-vdW-DF2": 0.0, "RPBE": 0.0}, "about_the_moments": "On the finer k-mesh r²SCAN+rVV10 gives the cell 0.51 μB, so these moments, and the splitting of any levels, come partly from the coarser one.", "work_function_of_the_upper_face_eV": 3.97, "energy_of_bending_the_sheet_alone_eV": 3.21}, "path": {"about": "From above to below, in r²SCAN+rVV10, without the finer mesh. Energies count from the landing from above, and the images' include the smearing's entropy.", "steps": [{"minimum_eV": 0.0, "height_A": 1.61, "nearest_neighbours_A": {"N": [2.13, 2.13, 2.13]}}, {"hop": "climbed", "top_eV": 2.42, "images_height_A": [1.61, 1.57, 1.49, 0.9, -0.02, -1.1, -1.56, -1.6], "images_eV": [0.04, 0.05, 0.33, 1.52, 2.42, 1.23, 0.13, 0.01], "images_cell_moment_muB": [1.0, 1.0, 1.0, 1.0, 0.9, 1.0, 1.0, 1.0]}, {"minimum_eV": 0.0, "height_A": -1.61, "nearest_neighbours_A": {"N": [2.13, 2.13, 2.13]}}], "crosses_this_far_from_the_axis_A": 0.3}, "structures": {"about": "Cartesian positions in Å, from r²SCAN+rVV10, of the guest and of 24 of the sheet's atoms about its way.", "cell": [[14.728, 0.0, 0.0], [-7.364, 12.755, 0.0], [0.0, 0.0, 14.0]], "empty": ["N 1.30 -0.75 -0.04", "C -1.17 2.14 -0.05", "N -0.01 1.50 -0.17", "C -1.22 3.56 -0.01", "C 1.27 -2.08 0.02", "C 2.47 -2.84 0.02", "C 2.44 -0.06 -0.05", "C 3.70 -0.72 -0.03", "C 1.16 2.13 -0.10", "C 2.41 1.39 -0.09", "C 0.00 4.27 -0.02", "C 1.22 3.56 -0.03", "C 3.70 -2.13 0.00", "C 3.64 2.10 -0.06", "C -3.69 -0.72 0.01", "C -3.69 -2.13 0.02", "C -2.47 -2.83 0.03", "C -2.44 -0.05 0.07", "N -1.30 -0.74 0.20", "C -3.65 2.10 0.01", "C -2.41 1.39 0.01", "C 0.00 -4.20 0.05", "C -1.26 -2.08 0.10", "C 0.00 -2.78 0.07"], "landing_from_above": ["Pt 0.00 0.00 1.80", "N 1.33 -0.77 0.32", "C -1.19 2.15 0.16", "N 0.00 1.53 0.32", "C -1.23 3.56 0.01", "C 1.26 -2.11 0.16", "C 2.47 -2.84 0.01", "C 2.46 -0.04 0.16", "C 3.69 -0.72 0.01", "C 1.19 2.15 0.16", "C 2.42 1.40 0.16", "C 0.00 4.26 -0.02", "C 1.23 3.56 0.01", "C 3.69 -2.13 -0.02", "C 3.65 2.11 0.05", "C -3.69 -0.72 0.01", "C -3.69 -2.13 -0.02", "C -2.47 -2.84 0.01", "C -2.46 -0.04 0.16", "N -1.33 -0.77 0.32", "C -3.65 2.11 0.05", "C -2.42 1.40 0.16", "C 0.00 -4.22 0.05", "C -1.27 -2.11 0.16", "C 0.00 -2.79 0.16"], "top_of_the_path": ["Pt 0.28 0.17 -0.04", "N 1.47 -0.90 0.94", "C -1.25 2.26 -0.67", "N -0.05 1.74 -1.02", "C -1.26 3.63 -0.43", "C 1.32 -2.21 0.64", "C 2.51 -2.91 0.44", "C 2.51 -0.08 0.43", "C 3.73 -0.74 0.28", "C 1.19 2.22 -0.46", "C 2.36 1.36 -0.02", "C -0.01 4.31 -0.34", "C 1.22 3.60 -0.28", "C 3.73 -2.16 0.35", "C 3.62 2.09 -0.01", "C -3.69 -0.71 -0.16", "C -3.68 -2.12 -0.01", "C -2.46 -2.84 0.14", "C -2.46 -0.03 -0.26", "N -1.35 -0.78 -0.04", "C -3.67 2.12 -0.34", "C -2.43 1.42 -0.47", "C 0.00 -4.24 0.33", "C -1.25 -2.12 0.22", "C 0.02 -2.81 0.44"]}, "run_times": ["relaxation with r²SCAN+rVV10 in our DFT code (2 atoms): 4 s on 8 vCPUs (AMD EPYC).", "starting structures, relaxed by the learned potential PET-MAD-S 1.6 (71 atoms): 63 s on 4 vCPUs (AMD EPYC).", "r²SCAN+rVV10 relaxations in our DFT code, with searches for lower electronic states, 10 runs (71 to 72 atoms): 146 to 428 s each on 16 vCPUs (AMD EPYC).", "a search for resting places and paths, by the learned potential PET-MAD-S 1.6 (72 atoms): 664 s on 8 vCPUs (AMD EPYC).", "r²SCAN+rVV10 climbing elastic band in our DFT code, with a search for lower electronic states at its top (72 atoms): 1,504 s on 16 vCPUs (AMD EPYC).", "single points in our DFT code, with searches for lower electronic states, by r²SCAN+rVV10, rev-vdW-DF2, RPBE, 4 runs (1 to 72 atoms): 229 to 1,032 s each on 16 vCPUs (AMD EPYC).", "HSE06+rVV10 single point in our DFT code, started from r²SCAN+rVV10's, with searches for lower electronic states, 4 runs (1 to 72 atoms): 44 to 49 s each on one H200.", "single points in our DFT code, with searches for lower electronic states, by r²SCAN+rVV10 (71 atoms): 164 s on 16 vCPUs (AMD EPYC).", "r²SCAN+rVV10 relaxation of the solid metal in our DFT code (1 atoms): 10 s on 8 vCPUs (AMD EPYC)."]}